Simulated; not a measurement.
{"formula": "TiNiSn", "space_group": "F-43m", "property": "elastic stiffness", "method": {"name": "r²SCAN, from the stresses under strains of about 1% with the atoms relaxed, at 0 K", "program": "dft", "known_error": "In our tests of r²SCAN on semiconductors and insulators without moments, the bulk modulus was typically 6% from the measured one (167 crystals), and the shear modulus 4%, mostly too high (57)."}, "notes": ["The constants are the independent ones, in Voigt's notation.", "The first three moduli are a polycrystal's, as Hill's means of Reuss's and Voigt's bounds, and they give the sound speeds and the Debye temperature. The hydrostatic bulk modulus is a single crystal's, in the limit of zero pressure. The minimum conductivity is Cahill's estimate of what vibrations alone would carry in the same solid fully disordered, at high temperature, and isn't the crystal's.", "An elastically stable crystal can still have unstable vibrations.", "The values leave out spin–orbit coupling.", "The remaining notes are on the crystal's structure and ground state.", "In an intermetallic compound, boride, carbide or silicide of a transition metal, the gap in r²SCAN can be too wide as well as too narrow."], "caution": "The crystal's structure or ground state is in some doubt; see the notes after the results.", "values": {"bulk_modulus_GPa": 137, "shear_modulus_GPa": 76.5, "young_modulus_GPa": 194, "poisson_ratio": 0.26, "elastically_stable": true, "elastic_constants_GPa": {"C11": 247, "C12": 82.5, "C44": 73.0}, "density_g_per_cm3": 7.27, "hydrostatic_bulk_modulus_GPa": 137, "bulk_modulus_bounds_GPa": [137, 137], "shear_modulus_bounds_GPa": [76.4, 76.6], "universal_anisotropy_index": 0.02, "bulk_over_shear_modulus": 1.79, "young_moduli_along_x_y_z_GPa": [205, 205, 205], "linear_compressibilities_along_x_y_z_per_TPa": [2.43, 2.43, 2.43], "longitudinal_sound_speed_km_per_s": 5.74, "transverse_sound_speed_km_per_s": 3.25, "mean_sound_speed_km_per_s": 3.61, "debye_temperature_K": 417, "minimum_lattice_thermal_conductivity_W_per_m_K": 1.0}, "measured": ["The measured bulk modulus is 124.9 GPa (quoted by Dasmahapatra et al., The Journal of Physical Chemistry C, 2020).", "The measured isotropic Young's modulus is 171.6 GPa (quoted by Dasmahapatra et al., The Journal of Physical Chemistry C, 2020).", "The measured Debye temperature is 417 K (quoted by Hermet et al., arXiv:1309.7195, 2013).", "Crystals usually soften as they warm, so a modulus that is measured at room temperature tends to lie below the true one at 0 K.", "Measured: Debye temperature 417 K (calorimetric, low-temperature specific heat).", "Measured: Poisson's ratio 0.271 (half-Heusler, polycrystal, hot-pressed).", "Measured: Poisson's ratio 0.271 (half-Heusler, polycrystal, RUS).", "Measured: Young's modulus 171.6 GPa (half-Heusler, polycrystal, hot-pressed, RUS).", "Measured: Young's modulus 171.6 GPa (half-Heusler, polycrystal, RUS).", "Measured: density 7.14 g/cm³ (AgAsMg type, powder, X-ray density).", "Measured: shear modulus 67.5 GPa (half-Heusler, isotropic polycrystal, printed as c44, RUS)."], "structure": {"cell": {"a": 5.905}, "sites": [["Ti", "4a", 0, 0, 0], ["Ni", "4c", 0.25, 0.25, 0.25], ["Sn", "4b", 0.5, 0.5, 0.5]], "relaxed_in": "r²SCAN", "starting_structure": "a calculated one from the Materials Project"}, "ground_state": {"method": "r²SCAN", "program": "dft", "energy_above_hull_meV_per_atom": 0, "magnetic_order": "none"}, "notes_on_the_results": {"notes": ["The remaining notes are on the crystal's structure and ground state.", "Learned potentials relaxed some other structures of this formula and put them higher, and DFT didn't calculate them, so one may still be lower."]}, "run_times": {"this_property": ["r²SCAN relaxation in a fixed cell for the elastic constants, 2 runs (3 atoms, 1,024 k-points, 5 steps): 36 to 38 s each on 4 vCPUs (AMD EPYC)."]}}